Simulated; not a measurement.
{"formula": "ZrIr3Al2", "space_group": "P4/mmm", "property": "Mössbauer parameters", "of": {"nucleus": "193Ir"}, "method": {"name": "r²SCAN", "program": "dft", "known_error": "These runs use's own PAW data, which differ from the ground state's."}, "notes": ["Spin–orbit coupling is left out, which can move the gradients at and beside Ir. In our tests it moved some heavy elements' by next to nothing, and Bi's in Bi₂Se₃ by over half."], "caution": "Some of these results are doubtful; see the notes after them.", "values": {"sites": {"Ir1": {"isomer_shift_mm_per_s": -0.52, "quadrupole_splitting_mm_per_s": -0.66, "Vzz_1e21_V_per_m2": -4.27, "asymmetry": 0, "Vzz_axis": "along c"}, "Ir2": {"isomer_shift_mm_per_s": 0.51, "quadrupole_splitting_mm_per_s": -0.37, "Vzz_1e21_V_per_m2": -2.42, "asymmetry": 0, "Vzz_axis": "along c"}}, "mean_isomer_shift_mm_per_s": 0.16}, "structure": {"cell": {"a": 2.978, "c": 10.005}, "sites": [["Zr", "1a", 0, 0, 0], ["Ir", "1d", 0.5, 0.5, 0.5], ["Ir", "2h", 0.5, 0.5, 0.196], ["Al", "2g", 0, 0, 0.3452]], "relaxed_in": "r²SCAN", "starting_structure": "a calculated one from the Alexandria database"}, "ground_state": {"method": "r²SCAN", "program": "dft", "energy_above_hull_meV_per_atom": 10, "magnetic_order": "none"}, "notes_on_the_results": {"notes": ["The parameters are for atoms at rest. Velocities are for the γ ray of 73 keV. The splitting has the sign of eQVzz, for the ground level's tabulated quadrupole moment Q of +751 mb (Stone, IAEA, INDC(NDS)-0833, 2021). A site's number counts its element's sites in the structure's order.", "At Ir2, a coarser mesh of k-points changes the quadrupole splitting by 0.05 mm/s.", "By Löwdin's projections in the DFT code, Ir1's d orbitals hold 8.20 electrons, and dxy + dx²−y² − (dxz + dyz)/2 − dz² is −0.06, with z along the axis of Vzz; Ir2's d orbitals hold 8.08 electrons, and dxy + dx²−y² − (dxz + dyz)/2 − dz² is −0.05, with z along the axis of Vzz. These counts move charge from anions to cations, so they compare only between sites with like neighbours, and to about 0.03 electron. A positive imbalance makes Vzz more positive, but uneven p orbitals, which aren't counted, often outweigh it.", "The isomer shift is against Ir metal, from the density at the nucleus by a straight line that is fitted to the measured shifts of 7 sites. So few sites make the known error itself unsure, and five of them are complex ions, which we calculated in salts of our own choice."]}, "run_times": {"this_property": ["r²SCAN single point with electric field gradients (6 atoms, 4,332 k-points): 79 s on 4 vCPUs (Intel Xeon).", "r²SCAN single point with electric field gradients on a coarser k-mesh as a check (6 atoms, 2,048 k-points): 35 s on 4 vCPUs (Intel Xeon).", "r²SCAN single point (6 atoms, 972 k-points): 16 s on 4 vCPUs (AMD EPYC).", "Together these used 8.7 vCPU-minutes."]}}